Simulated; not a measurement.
{"formula": "SrLaScO4", "space_group": "Cmc2_1", "property": "second-order optical susceptibility", "method": {"name": "r²SCAN perturbation theory to third order, for the electrons at low frequency with the ions held", "program": "The DFT code, with our own scripts for the figures over directions", "known_error": "In our tests on 17 crystals with gaps over 1.5 eV in r²SCAN, a main entry was typically 15% from the one measured with infrared light and at worst 3 times it, in NaNO₂, and small entries were far rougher."}, "notes": ["The response has local fields but no excitons, and keeps r²SCAN's own gap, which is about 4.3 eV on its k-mesh, though a mesh can miss the band edges.", "d is half of χ⁽²⁾, in Voigt's notation with x, y and z along a, b and c. Symmetry, and Kleinman's at low frequency, gives the entries that aren't listed, and all change sign in the inverted crystal.", "A powder's d is Kurtz and Perry's root mean square over orientations, which ignores phase matching. The largest d is a size, without its sign.", "Miller's ratio is the powder's d over the cube of the mean linear susceptibility.", "The remaining notes are on the crystal's structure and ground state.", "The gap in r²SCAN is typically 20 to 30% too narrow, by our tests."], "caution": "Some of these results are doubtful; see the notes after them.", "structure": {"cell": {"a": 5.686, "b": 12.434, "c": 5.841}, "sites": [["Sr", "4a", 0, 0.1052, 0], ["La", "4a", 0, 0.3916, 0.0285], ["Sc", "4a", 0, 0.2463, 0.5162], ["O", "4a", 0, 0.0832, 0.5735], ["O", "4a", 0, 0.4274, 0.4333], ["O", "8b", 0.2462, 0.2704, 0.7685]], "relaxed_in": "r²SCAN", "starting_structure": "a calculated one from the Materials Project"}, "values": {"powder_d_pm_per_V": 0.93, "largest_d_with_pump_and_harmonic_polarised_alike_pm_per_V": 1.54, "light_polarised_for_that_d": "at θ = 58° from z and φ = 90° from x", "d_pm_per_V": {"d32": -1.45, "d33": 0.79, "d31": -0.13}, "refractive_indices_for_light_polarised": {"along a": 2.028, "along b": 2.066, "along c": 2.064}, "miller_ratio_pm_per_V": 0.028}, "ground_state": {"method": "r²SCAN", "program": "dft", "energy_above_hull_meV_per_atom": 33, "magnetic_order": "none"}, "notes_on_the_results": {"notes": ["A vibration at Γ is imaginary, at 117i cm⁻¹, so in r²SCAN the crystal would distort, unless zero-point motion or heat holds it. The values are for the structure as it stands."]}, "run_times": {"this_property": ["r²SCAN DFPT Raman tensors and χ⁽²⁾ with their ground state (14 atoms, 3×3×3 k-mesh, 4×4×4 k-mesh for the density and further k-points of its own for the field's response): 97 s on 16 vCPUs (Intel Xeon)."]}}